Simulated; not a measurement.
{"formula": "SrNdCuS3", "space_group": "Pnma", "property": "Bader charges", "method": {"name": "r²SCAN, with Bader's analysis of the density", "program": "our DFT code", "known_error": "In our tests on ten compounds of lanthanides with 4f in the core, our DFT code's charge on the lanthanide was 0.03 to 0.08 e higher than VASP's, and no other element's differed by more."}, "notes": ["Sites are numbered by element in the order of the structure's list, and are given only where an element's atoms differ by 0.05 e or more.", "A Bader charge is not an oxidation state: in a salt it's usually smaller, and in an alloy it also counts how the atoms share the space.", "Our own script averages the atoms' charges, and gives any maximum of the density on a bond between two like atoms of a non-metal or metalloid to those atoms.", "The remaining notes are on the crystal's structure and ground state.", "Nd is calculated as trivalent, with its 4f electrons held in the core, so their moment and levels are left out. Its PAW file is pslibrary's, regenerated with an added f projector that was set by agreement with VASP.", "r²SCAN puts Cu's and Ag's filled d levels too high, so such a compound's gap is typically 0.6 to 1.1 eV too narrow, and can close."], "caution": "The crystal's structure or ground state is in some doubt; see the notes after the results.", "structure": {"cell": {"a": 10.662, "b": 4.006, "c": 12.937}, "sites": [["Sr", "4c", 0.2089, 0.25, 0.0036], ["Nd", "4c", 0.4819, 0.25, 0.769], ["Cu", "4c", 0.2695, 0.25, 0.2772], ["S", "4c", 0.1098, 0.25, 0.3996], ["S", "4c", 0.2399, 0.25, 0.6745], ["S", "4c", 0.4502, 0.25, 0.379]], "relaxed_in": "r²SCAN", "starting_structure": "a calculated one from the Materials Project"}, "values": {"mean_charges_e": {"Sr": 1.56, "Nd": 1.93, "Cu": 0.4, "S": -1.29}, "charges_of_unlike_sites_e": {"S1": -1.27, "S2": -1.28, "S3": -1.33}, "mean_basin_volumes_Å3": {"Sr": 18.9, "Nd": 18.6, "Cu": 13.7, "S": 29.0}}, "ground_state": {"method": "r²SCAN", "program": "our DFT code", "energy_above_hull_meV_per_atom": 0, "magnetic_order_without_4f_moments": "none"}, "notes_on_the_results": {"notes": ["The remaining notes are on the crystal's structure and ground state.", "Learned potentials relaxed some other structures of this formula and put them higher, and DFT didn't calculate them, so one may still be lower."]}, "run_times": {"this_property": ["Our DFT code, r²SCAN single point with Bader charges (24 atoms, 84 k-points): 23 s on 16 vCPUs (AMD EPYC)."]}}